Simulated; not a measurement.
{"material": "amorphous Ta₆₄Ti₃₆ oxide", "family": "optical oxide films and glasses", "design": {"base": "Ti", "second": "Ta", "second_percent": 64, "third": null, "third_percent": 0, "fourth": null, "fourth_percent": 0}, "nominal_atomic_percent": {"O": 69.88, "Ta": 19.28, "Ti": 10.84}, "method": "One cell of this glass, which learned potentials quenched from the melt and DFT then relaxed. One cell's values scatter about the glass's. Springs kept the hot anions from pairing. So fast a quench leaves more disorder than a real glass has, and the composition may really crystallise or unmix. VASP then calculated the cells in r²SCAN+rVV10 at one k-point, without spin. A cell counts as relaxed if no force is over 0.15 eV/Å. A learned potential proposes how the ions follow a strain or a field, and directions in which it slides are pinned. That can leave one cell's modulus a fifth too high. The moduli are Voigt's averages, an upper bound. Neighbours are counted within 1.32 times the cation's usual distance to its three nearest anions, and their means are over the cations. The mean bond length averages each kind of bond's median. The formation energy is from the elements' crystals and molecules, whose runs had their own cutoff and k-meshes, with no correction. The electrons' responses are plain r²SCAN's. The spectrum is of independent electrons on a finer mesh, with the empty bands raised by HSE06's shift. Tauc's line is fitted where α is 30,000 to 200,000 per cm, and no gap is given where it ends well below the cells' lowest transitions. The index is at 633 nm, from ε∞ in a finite field, with that spectrum's dispersion.", "check_against_measurements": {"summary": "Against measurements on dense films and bulk glasses of oxides and oxynitrides, this method's mean error, and its root-mean-square error in a change, were: density 1% low and 5% (45 cases); Young's modulus 18% low and 21% (29 cases); index 1% high and 3% (34 cases); dielectric constant κ 3% low and 37% (76 cases); Tauc gap 13% low and 23% (31 cases, and 1 with no value). Over amorphous materials of all sorts, they were 1% high and 2% for 50 bond lengths, and 1% high and 13% for 53 coordination numbers. No formation energy or thermal conductivity was compared.", "properties": {"density": {"bar": "met", "least_change_taken_as_resolved": "12%"}, "Young's modulus": {"bar": "missed, with an error in a change of 21% (23% among films), against a bar of 11% and 64% for predicting no change", "least_change_taken_as_resolved": "26%"}, "refractive index": {"bar": "missed, with an error in a change of 4.1% among films, against a bar of 3.5% and 19% for predicting no change", "least_change_taken_as_resolved": "7%"}, "dielectric constant κ": {"bar": "missed, with an error in a change of 37% (45% among films), against a bar of 15% and 90% for predicting no change", "least_change_taken_as_resolved": "57%"}, "Tauc gap": {"bar": "missed, with an error in a change of 23%, against a bar of 9% and 39% for predicting no change", "least_change_taken_as_resolved": "26%"}, "mean bond length": {"bar": "missed, with an error in a change of 2.7% among films, against a bar of 2% and 22% for predicting no change", "least_change_taken_as_resolved": "4%"}, "mean coordination number": {"bar": "missed, with an error in a change of 13% (15% among films), against a bar of 10% and 69% for predicting no change", "least_change_taken_as_resolved": "17%"}}}, "atoms_in_the_cell": {"O": 72, "Ta": 20, "Ti": 11}, "density_g_per_cm3": 6.402, "youngs_modulus_gpa": 83.688, "mean_coordination": 5.581, "mean_bond_length_angstrom": 1.951, "formation_energy_ev_per_atom": -3.092, "static_dielectric_constant": 19.16, "refractive_index": 2.17, "tauc_gap_ev": 4.316, "bulk_modulus_gpa": 58.269, "shear_modulus_gpa": 33.193, "electronic_dielectric_constant": 4.49, "hse06_gap_between_levels_at_gamma_ev": 4.115, "failures": [], "structure_from_the_learned_potential": {"cubic_cell_side_angstrom": 11.186, "positions_angstrom": {"O": [[11.103, 4.252, 2.335], [10.393, 6.823, 7.058], [1.543, 5.299, 7.335], [3.173, 6.654, 9.184], [8.042, 3.156, 6.201], [8.733, 8.106, 8.78], [0.849, 3.547, 9.439], [8.728, 4.914, 8.302], [4.231, 3.85, 0.466], [1.153, 7.825, 0.904], [4.91, 8.561, 9.071], [5.924, 3.794, 8.004], [6.065, 10.608, 0.237], [0.202, 6.33, 9.498], [9.498, 4.414, 4.333], [10.858, 2.936, 6.829], [11.024, 1.154, 10.394], [5.734, 2.218, 10.224], [9.296, 8.96, 0.519], [6.693, 6.449, 7.457], [6.996, 4.718, 2.729], [2.327, 7.957, 5.197], [3.116, 8.433, 2.443], [2.137, 2.272, 7.436], [9.139, 9.771, 3.597], [4.637, 6.429, 1.165], [5.264, 11.045, 9.097], [10.936, 7.497, 4.654], [0.827, 5.291, 5.085], [4.415, 10.287, 4.091], [1.664, 0.325, 5.234], [1.772, 6.105, 2.816], [7.719, 7.601, 5.132], [4.301, 0.699, 6.356], [10.488, 9.932, 9.296], [2.982, 1.421, 10.104], [3.178, 3.556, 5.591], [3.668, 1.615, 3.765], [8.987, 6.192, 10.759], [0.312, 10.309, 0.854], [8.938, 0.331, 1.263], [1.86, 9.683, 10.089], [9.449, 1.074, 4.921], [5.002, 1.602, 1.488], [3.334, 4.058, 9.042], [8.235, 10.626, 9.945], [1.114, 0.234, 8.123], [5.963, 2.676, 4.572], [5.748, 5.554, 10.105], [5.17, 7.255, 3.882], [2.147, 2.42, 1.967], [4.427, 5.912, 5.913], [6.668, 5.068, 5.348], [3.48, 10.769, 0.601], [0.867, 2.799, 4.495], [7.019, 9.721, 7.9], [9.957, 6.768, 2.358], [8.575, 2.468, 3.011], [6.905, 0.405, 3.362], [3.309, 10.001, 7.597], [5.07, 8.648, 6.107], [10.954, 1.229, 2.849], [9.082, 0.656, 7.746], [4.397, 4.532, 3.245], [6.636, 7.999, 10.81], [9.62, 9.482, 6.427], [1.917, 10.664, 2.649], [3.435, 8.146, 11.102], [2.093, 5.367, 0.142], [7.16, 7.251, 2.035], [6.453, 11.096, 5.849], [1.551, 8.024, 7.708]], "Ta": [[1.778, 5.239, 9.495], [8.768, 0.438, 3.11], [0.922, 6.922, 6.288], [9.592, 6.492, 8.887], [8.773, 7.313, 1.034], [3.905, 3.0, 2.069], [4.997, 3.876, 9.755], [10.044, 10.764, 10.989], [6.604, 9.665, 9.878], [3.776, 8.535, 4.18], [1.684, 1.091, 3.437], [2.857, 8.605, 8.989], [5.368, 0.777, 4.514], [9.315, 8.48, 4.951], [4.744, 0.705, 10.95], [2.06, 9.56, 0.938], [7.714, 3.794, 4.177], [5.302, 10.296, 7.179], [1.335, 3.647, 6.227], [1.32, 1.699, 9.333]], "Ti": [[4.661, 4.334, 5.104], [9.375, 1.879, 6.513], [2.526, 6.748, 1.261], [10.499, 3.002, 3.392], [2.409, 0.433, 6.849], [4.995, 7.165, 10.505], [9.097, 10.017, 8.191], [0.109, 5.833, 3.326], [7.265, 4.637, 7.25], [5.803, 6.17, 2.504], [6.003, 6.981, 5.946]]}}, "structure_relaxed_by_dft": {"cubic_cell_side_angstrom": 11.117, "positions_angstrom": {"O": [[10.969, 4.391, 2.242], [10.275, 6.836, 7.185], [1.507, 5.264, 7.341], [3.176, 6.574, 9.184], [8.018, 3.193, 6.152], [8.469, 8.09, 8.961], [0.85, 3.482, 9.429], [8.641, 4.888, 8.396], [4.284, 3.779, 0.449], [1.116, 7.747, 0.859], [4.971, 8.421, 9.071], [5.846, 3.751, 7.85], [6.157, 10.353, 0.188], [0.152, 6.236, 9.541], [9.48, 4.441, 4.292], [10.793, 2.916, 6.798], [11.033, 1.092, 10.289], [5.771, 2.123, 10.128], [9.067, 8.976, 0.503], [6.712, 6.447, 7.423], [6.979, 4.751, 2.695], [2.268, 7.951, 5.259], [3.049, 8.376, 2.448], [2.124, 2.239, 7.368], [9.116, 9.793, 3.403], [4.567, 6.35, 1.173], [5.384, 10.889, 9.019], [10.872, 7.471, 4.735], [0.77, 5.295, 5.106], [4.421, 10.23, 4.017], [1.612, 0.337, 5.172], [1.667, 6.15, 2.884], [7.602, 7.587, 4.999], [4.275, 0.692, 6.286], [10.439, 9.755, 9.154], [3.097, 1.333, 9.986], [3.147, 3.525, 5.563], [3.647, 1.622, 3.734], [8.945, 6.159, 10.879], [0.237, 10.159, 0.857], [8.893, 0.457, 1.096], [1.862, 9.674, 10.041], [9.396, 1.167, 4.801], [5.061, 1.544, 1.5], [3.3, 3.976, 9.0], [8.225, 10.621, 9.746], [1.13, 0.187, 8.048], [5.967, 2.682, 4.504], [5.739, 5.441, 10.011], [5.008, 7.153, 3.936], [2.16, 2.425, 1.911], [4.414, 5.838, 5.999], [6.651, 5.087, 5.309], [3.526, 10.656, 0.626], [0.852, 2.843, 4.402], [7.039, 9.575, 7.727], [9.676, 6.985, 2.614], [8.535, 2.551, 2.879], [6.911, 0.434, 3.274], [3.342, 9.929, 7.597], [5.02, 8.622, 6.055], [10.875, 1.274, 2.745], [9.092, 0.61, 7.614], [4.379, 4.5, 3.261], [6.629, 7.783, 10.85], [9.482, 9.364, 6.221], [1.888, 10.62, 2.615], [3.405, 8.085, 11.046], [2.083, 5.263, 0.218], [6.961, 7.336, 2.174], [6.466, 11.11, 5.801], [1.531, 7.978, 7.771]], "Ta": [[1.753, 5.169, 9.488], [8.784, 0.518, 2.94], [0.865, 6.906, 6.352], [9.463, 6.479, 8.975], [8.541, 7.366, 1.114], [3.939, 2.955, 2.066], [4.983, 3.762, 9.67], [9.994, 10.689, 10.815], [6.758, 9.381, 9.744], [3.699, 8.503, 4.199], [1.673, 1.131, 3.389], [2.88, 8.555, 8.99], [5.392, 0.755, 4.418], [9.206, 8.417, 4.684], [4.873, 0.567, 10.915], [2.035, 9.499, 0.934], [7.67, 3.791, 4.137], [5.313, 10.27, 7.138], [1.314, 3.651, 6.164], [1.423, 1.652, 9.256]], "Ti": [[4.653, 4.298, 5.148], [9.331, 1.884, 6.42], [2.458, 6.677, 1.303], [10.43, 3.076, 3.254], [2.402, 0.412, 6.769], [4.953, 7.032, 10.469], [9.069, 9.931, 8.003], [11.113, 5.889, 3.381], [7.236, 4.631, 7.229], [5.693, 6.123, 2.547], [5.975, 6.972, 5.919]]}}, "run_times": ["melt and quench on the learned potential PET-MAD-S 1.6 (with VASP's single points, to correct its pressure), 5 runs (103 atoms): 6,076 to 8,350 s each on 4 vCPUs (AMD EPYC, Intel Xeon).", "r²SCAN+rVV10 relaxation in VASP, 6 runs (96 to 103 atoms): 1,388 to 2,783 s each on 16 vCPUs (AMD EPYC).", "r²SCAN response to a field in VASP, 4 runs (96 to 103 atoms): 1,227 to 3,080 s each on 16 vCPUs (AMD EPYC, Intel Xeon).", "r²SCAN+rVV10 force constants in VASP, 4 runs (96 to 103 atoms): 779 to 1,209 s each on 16 vCPUs (AMD EPYC).", "r²SCAN+rVV10 elastic constants in VASP, 6 runs (96 to 103 atoms): 949 to 2,578 s each on 16 vCPUs (AMD EPYC, Intel Xeon).", "HSE06 levels in VASP, 4 runs (96 to 103 atoms): 180 to 357 s each on 16 vCPUs (AMD EPYC, Intel Xeon).", "r²SCAN optical spectrum in VASP, 4 runs (96 to 103 atoms): 588 to 866 s each on 16 vCPUs (AMD EPYC, Intel Xeon).", "r²SCAN response to a field in VASP (again, by damped steps, as the Born charges had missed their sum rule) (103 atoms): 3,662 s on 16 vCPUs (AMD EPYC).", "melt and quench on the learned potential PET-MAD-S 1.6 (96 atoms): 4,130 s on 4 vCPUs (Intel Xeon)."]}